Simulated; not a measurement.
{"series": "O K edges: added H atoms in amorphous In–Ga–Zn oxides with Ga:Zn = 1:2", "what_changes": "In's share of the cations, and the rate of cooling where the members' names differ in it", "about": "These values are gathered from the members' own records, and the series may have further members that aren't given here. A pair of members is compared in the methods that have both. The methods disagree on it if two put it in opposite orders, each by more than any stated margin, and it's otherwise too close to tell if one is within that margin. Signs are counted likewise. A percentage is null where the mean size is within the margin. Agreement between methods doesn't show that they're right.", "quantities": [{"quantity": "the mean over a film of the change from the perfect film in the edge of a hydroxyl's O at charge +1, in eV", "methods_and_checks": ["Plane-wave PAW DFT in VASP 6.6.1, with the potentials In_d, Ga_d_GW, Zn, O and H, at 450 eV, in a periodic amorphous cell of about 72 metal atoms, made self-consistent at the one k-point (¼, ¼, ¼). Each run begins with a rough one in PBEsol, which in a charged cell gives a BRMIX warning, as it starts from neutral atoms. Every run is a single point at a structure that r²SCAN relaxed in our DFT code, in a cell that a learned potential had quenched. A defect's structure is a minimum from a search about one site. It needn't be the lowest there, nor its charge the stable one. The cell has one defect for about 100 O, and a uniform background cancels any charge. Its O are matched to the perfect film's by the least movement, which also names any vacant site, and a distance from the defect is from the nearest of that site and its H. The O K edge is the absorption of X-rays by one O's 1s electron, in the dipole approximation, as the mean of three polarisations. The cell is made self-consistent, without spin, with a whole 1s electron or half of one taken from that O and from the cell, in the meta-GGA r²SCAN or LAK. With that density held, the empty levels are found at four special k-points. A line's energy is its level, plus the cost in total energy of the whole hole in the same functional, plus one constant for each method, which puts crystalline ZnO's highest peak at 537.6 eV, the median of seven published spectra, which span 1.1 eV. Lines are Gaussians, 1 eV wide at half height, and there are no vibrations or excitations of a second electron. Everything is for 528 to 548 eV. The edge is where the cross-section first reaches 0.25 Mb, the mean energy is weighted by it, and a peak is a maximum that stands out by 3% of the highest. An initial-state shift is the depth of r²SCAN's 1s level with no hole, less the mean in the perfect cell. For that, the levels of the half of the atoms that lie furthest from the defect are aligned with the perfect cell's. The O is the hydroxyl's, or at a vacancy the one within 4 Å whose level the vacancy changes most, up or down. It's compared with the O at the same site of the perfect film. A film's spectrum would be the mean over all its O. The initial-state shifts aren't corrected for the charged defect's periodic images or background. In, Ga and Zn count as bonded to O within 2.65, 2.35 and 2.5 Å, and to H within 2.45, 2.2 and 2.25, and H to O within 1.3. At three sites in r²SCAN with a whole hole, a 3×3×3 mesh in place of the four k-points changed the cross-section by 1% on average, and moved the edge and peaks by at most 0.1 eV, though a faint peak can come or go. No larger cell was tried, and no second code has repeated a spectrum. Six measured peaks of crystalline β-Ga₂O₃, In₂O₃ and Mg(OH)₂ were compared with our nearest ones. On the scale that we had fixed beforehand, from the highest peaks of ZnO and MgO, r²SCAN's with a whole hole were 1.0 eV off on average, or 30% of the peaks' spacing, which misses our bar of 15%. That matched different peaks of MgO, so after seeing the spectra we set the scale here on ZnO alone. On it the miss is 0.5 eV (15%) with a whole hole in either functional, which is no fresh test. Half a hole does as well on the oxides, but gives no separate first peak in the hydroxide. The heights weren't checked, and we found no measured spectrum of a film like these or of a defect. Sites with no such form, which can be most of them, give no value. Two sites that lead to one form count once, and a quantity is over those that have it in all its methods. The methods share their atoms, so they can agree on a difference that is only the sample's scatter."], "members": [{"member": "In:Ga:Zn = 0:1:2, cooled at 30 K/ps", "note": "Over 27 values, with a standard error of about 0.07. In 14, the form leaves a lasting rearrangement of the film. In 1, the form lies over another that a wider search found at its site.", "r²SCAN, whole hole": 1.75, "r²SCAN, half a hole": 1.97, "LAK, whole hole": 1.81}, {"member": "In:Ga:Zn = 1:3:6, cooled at 10 K/ps", "note": "Over 31 values, with a standard error of about 0.07. In 9, the form leaves a lasting rearrangement of the film. In 1, the form relaxes to another structure in HSE06. In 1, the form lies over another that a wider search found at its site.", "r²SCAN, whole hole": 1.79, "r²SCAN, half a hole": 2.04, "LAK, whole hole": 1.85}, {"member": "In:Ga:Zn = 1:1:2, cooled at 30 K/ps", "note": "Over 34 values, with a standard error of about 0.05. In 3, the form lies over another that a wider search found at its site. In 7, the form leaves a lasting rearrangement of the film.", "r²SCAN, whole hole": 1.88, "r²SCAN, half a hole": 2.11, "LAK, whole hole": 1.94}, {"member": "In:Ga:Zn = 2:1:2, cooled at 10 K/ps", "note": "Over 28 values, with a standard error of about 0.09. In 8, the form leaves a lasting rearrangement of the film. In 5, the form lies over another that a wider search found at its site. In 1, the form relaxes to another structure in HSE06.", "r²SCAN, whole hole": 1.76, "r²SCAN, half a hole": 1.97, "LAK, whole hole": 1.83}, {"member": "In:Ga:Zn = 3:1:2, cooled at 10 K/ps", "note": "Over 29 values, with a standard error of about 0.08. In 4, the form leaves a lasting rearrangement of the film. In 2, the form lies over another that a wider search found at its site. In 2, the form relaxes to another structure in HSE06.", "r²SCAN, whole hole": 1.95, "r²SCAN, half a hole": 2.14, "LAK, whole hole": 2.04}], "agreement": {"margin": 0.12, "all methods": {"on_each_member's_sign": {"agree": 5, "disagree": 0}, "on_each_pair's_order": {"agree": 3, "disagree": 0, "too_close_to_tell": 7}}, "r²SCAN, half a hole against r²SCAN, whole hole": {"on_each_member's_sign": {"agree": 5, "disagree": 0}, "on_each_pair's_order": {"agree": 3, "disagree": 0, "too_close_to_tell": 7}, "mean_difference": 0.22, "mean_absolute_difference_as_percent_of_the_mean_size": 12.0, "mean_absolute_difference_in_changes_between_members_as_percent_of_their_mean_size": null}, "LAK, whole hole against r²SCAN, whole hole": {"on_each_member's_sign": {"agree": 5, "disagree": 0}, "on_each_pair's_order": {"agree": 4, "disagree": 0, "too_close_to_tell": 6}, "mean_difference": 0.068, "mean_absolute_difference_as_percent_of_the_mean_size": 3.7, "mean_absolute_difference_in_changes_between_members_as_percent_of_their_mean_size": null}}}, {"quantity": "the mean over a film of the change from the perfect film in the mean energy of a hydroxyl's O at charge +1, in eV", "methods_and_checks": ["Plane-wave PAW DFT in VASP 6.6.1, with the potentials In_d, Ga_d_GW, Zn, O and H, at 450 eV, in a periodic amorphous cell of about 72 metal atoms, made self-consistent at the one k-point (¼, ¼, ¼). Each run begins with a rough one in PBEsol, which in a charged cell gives a BRMIX warning, as it starts from neutral atoms. Every run is a single point at a structure that r²SCAN relaxed in our DFT code, in a cell that a learned potential had quenched. A defect's structure is a minimum from a search about one site. It needn't be the lowest there, nor its charge the stable one. The cell has one defect for about 100 O, and a uniform background cancels any charge. Its O are matched to the perfect film's by the least movement, which also names any vacant site, and a distance from the defect is from the nearest of that site and its H. The O K edge is the absorption of X-rays by one O's 1s electron, in the dipole approximation, as the mean of three polarisations. The cell is made self-consistent, without spin, with a whole 1s electron or half of one taken from that O and from the cell, in the meta-GGA r²SCAN or LAK. With that density held, the empty levels are found at four special k-points. A line's energy is its level, plus the cost in total energy of the whole hole in the same functional, plus one constant for each method, which puts crystalline ZnO's highest peak at 537.6 eV, the median of seven published spectra, which span 1.1 eV. Lines are Gaussians, 1 eV wide at half height, and there are no vibrations or excitations of a second electron. Everything is for 528 to 548 eV. The edge is where the cross-section first reaches 0.25 Mb, the mean energy is weighted by it, and a peak is a maximum that stands out by 3% of the highest. An initial-state shift is the depth of r²SCAN's 1s level with no hole, less the mean in the perfect cell. For that, the levels of the half of the atoms that lie furthest from the defect are aligned with the perfect cell's. The O is the hydroxyl's, or at a vacancy the one within 4 Å whose level the vacancy changes most, up or down. It's compared with the O at the same site of the perfect film. A film's spectrum would be the mean over all its O. The initial-state shifts aren't corrected for the charged defect's periodic images or background. In, Ga and Zn count as bonded to O within 2.65, 2.35 and 2.5 Å, and to H within 2.45, 2.2 and 2.25, and H to O within 1.3. At three sites in r²SCAN with a whole hole, a 3×3×3 mesh in place of the four k-points changed the cross-section by 1% on average, and moved the edge and peaks by at most 0.1 eV, though a faint peak can come or go. No larger cell was tried, and no second code has repeated a spectrum. Six measured peaks of crystalline β-Ga₂O₃, In₂O₃ and Mg(OH)₂ were compared with our nearest ones. On the scale that we had fixed beforehand, from the highest peaks of ZnO and MgO, r²SCAN's with a whole hole were 1.0 eV off on average, or 30% of the peaks' spacing, which misses our bar of 15%. That matched different peaks of MgO, so after seeing the spectra we set the scale here on ZnO alone. On it the miss is 0.5 eV (15%) with a whole hole in either functional, which is no fresh test. Half a hole does as well on the oxides, but gives no separate first peak in the hydroxide. The heights weren't checked, and we found no measured spectrum of a film like these or of a defect. Sites with no such form, which can be most of them, give no value. Two sites that lead to one form count once, and a quantity is over those that have it in all its methods. The methods share their atoms, so they can agree on a difference that is only the sample's scatter."], "members": [{"member": "In:Ga:Zn = 0:1:2, cooled at 30 K/ps", "note": "Over 27 values, with a standard error of about 0.05. In 14, the form leaves a lasting rearrangement of the film. In 1, the form lies over another that a wider search found at its site.", "r²SCAN, whole hole": 0.83, "r²SCAN, half a hole": 1.29, "LAK, whole hole": 0.86}, {"member": "In:Ga:Zn = 1:3:6, cooled at 10 K/ps", "note": "Over 31 values, with a standard error of about 0.04. In 9, the form leaves a lasting rearrangement of the film. In 1, the form relaxes to another structure in HSE06. In 1, the form lies over another that a wider search found at its site.", "r²SCAN, whole hole": 0.92, "r²SCAN, half a hole": 1.39, "LAK, whole hole": 0.96}, {"member": "In:Ga:Zn = 1:1:2, cooled at 30 K/ps", "note": "Over 34 values, with a standard error of about 0.04. In 3, the form lies over another that a wider search found at its site. In 7, the form leaves a lasting rearrangement of the film.", "r²SCAN, whole hole": 0.88, "r²SCAN, half a hole": 1.37, "LAK, whole hole": 0.91}, {"member": "In:Ga:Zn = 2:1:2, cooled at 10 K/ps", "note": "Over 28 values, with a standard error of about 0.05. In 8, the form leaves a lasting rearrangement of the film. In 5, the form lies over another that a wider search found at its site. In 1, the form relaxes to another structure in HSE06.", "r²SCAN, whole hole": 1.0, "r²SCAN, half a hole": 1.48, "LAK, whole hole": 1.03}, {"member": "In:Ga:Zn = 3:1:2, cooled at 10 K/ps", "note": "Over 29 values, with a standard error of about 0.04. In 4, the form leaves a lasting rearrangement of the film. In 2, the form lies over another that a wider search found at its site. In 2, the form relaxes to another structure in HSE06.", "r²SCAN, whole hole": 0.95, "r²SCAN, half a hole": 1.45, "LAK, whole hole": 0.97}], "agreement": {"margin": 0.07, "all methods": {"on_each_member's_sign": {"agree": 5, "disagree": 0}, "on_each_pair's_order": {"agree": 4, "disagree": 0, "too_close_to_tell": 6}}, "r²SCAN, half a hole against r²SCAN, whole hole": {"on_each_member's_sign": {"agree": 5, "disagree": 0}, "on_each_pair's_order": {"agree": 5, "disagree": 0, "too_close_to_tell": 5}, "mean_difference": 0.48, "mean_absolute_difference_as_percent_of_the_mean_size": 52.4, "mean_absolute_difference_in_changes_between_members_as_percent_of_their_mean_size": 24.4}, "LAK, whole hole against r²SCAN, whole hole": {"on_each_member's_sign": {"agree": 5, "disagree": 0}, "on_each_pair's_order": {"agree": 4, "disagree": 0, "too_close_to_tell": 6}, "mean_difference": 0.03, "mean_absolute_difference_as_percent_of_the_mean_size": 3.3, "mean_absolute_difference_in_changes_between_members_as_percent_of_their_mean_size": 9.8}}}, {"quantity": "the mean over a film of the edge of a hydroxyl's O at charge +1, in eV", "methods_and_checks": ["Plane-wave PAW DFT in VASP 6.6.1, with the potentials In_d, Ga_d_GW, Zn, O and H, at 450 eV, in a periodic amorphous cell of about 72 metal atoms, made self-consistent at the one k-point (¼, ¼, ¼). Each run begins with a rough one in PBEsol, which in a charged cell gives a BRMIX warning, as it starts from neutral atoms. Every run is a single point at a structure that r²SCAN relaxed in our DFT code, in a cell that a learned potential had quenched. A defect's structure is a minimum from a search about one site. It needn't be the lowest there, nor its charge the stable one. The cell has one defect for about 100 O, and a uniform background cancels any charge. Its O are matched to the perfect film's by the least movement, which also names any vacant site, and a distance from the defect is from the nearest of that site and its H. The O K edge is the absorption of X-rays by one O's 1s electron, in the dipole approximation, as the mean of three polarisations. The cell is made self-consistent, without spin, with a whole 1s electron or half of one taken from that O and from the cell, in the meta-GGA r²SCAN or LAK. With that density held, the empty levels are found at four special k-points. A line's energy is its level, plus the cost in total energy of the whole hole in the same functional, plus one constant for each method, which puts crystalline ZnO's highest peak at 537.6 eV, the median of seven published spectra, which span 1.1 eV. Lines are Gaussians, 1 eV wide at half height, and there are no vibrations or excitations of a second electron. Everything is for 528 to 548 eV. The edge is where the cross-section first reaches 0.25 Mb, the mean energy is weighted by it, and a peak is a maximum that stands out by 3% of the highest. An initial-state shift is the depth of r²SCAN's 1s level with no hole, less the mean in the perfect cell. For that, the levels of the half of the atoms that lie furthest from the defect are aligned with the perfect cell's. The O is the hydroxyl's, or at a vacancy the one within 4 Å whose level the vacancy changes most, up or down. It's compared with the O at the same site of the perfect film. A film's spectrum would be the mean over all its O. The initial-state shifts aren't corrected for the charged defect's periodic images or background. In, Ga and Zn count as bonded to O within 2.65, 2.35 and 2.5 Å, and to H within 2.45, 2.2 and 2.25, and H to O within 1.3. At three sites in r²SCAN with a whole hole, a 3×3×3 mesh in place of the four k-points changed the cross-section by 1% on average, and moved the edge and peaks by at most 0.1 eV, though a faint peak can come or go. No larger cell was tried, and no second code has repeated a spectrum. Six measured peaks of crystalline β-Ga₂O₃, In₂O₃ and Mg(OH)₂ were compared with our nearest ones. On the scale that we had fixed beforehand, from the highest peaks of ZnO and MgO, r²SCAN's with a whole hole were 1.0 eV off on average, or 30% of the peaks' spacing, which misses our bar of 15%. That matched different peaks of MgO, so after seeing the spectra we set the scale here on ZnO alone. On it the miss is 0.5 eV (15%) with a whole hole in either functional, which is no fresh test. Half a hole does as well on the oxides, but gives no separate first peak in the hydroxide. The heights weren't checked, and we found no measured spectrum of a film like these or of a defect. Sites with no such form, which can be most of them, give no value. Two sites that lead to one form count once, and a quantity is over those that have it in all its methods. The methods share their atoms, so they can agree on a difference that is only the sample's scatter."], "members": [{"member": "In:Ga:Zn = 0:1:2, cooled at 30 K/ps", "note": "Over 27 values, with a standard error of about 0.06. In 14, the form leaves a lasting rearrangement of the film. In 1, the form lies over another that a wider search found at its site.", "r²SCAN, whole hole": 533.77, "r²SCAN, half a hole": 533.96, "LAK, whole hole": 533.73}, {"member": "In:Ga:Zn = 1:3:6, cooled at 10 K/ps", "note": "Over 31 values, with a standard error of about 0.07. In 9, the form leaves a lasting rearrangement of the film. In 1, the form relaxes to another structure in HSE06. In 1, the form lies over another that a wider search found at its site.", "r²SCAN, whole hole": 533.64, "r²SCAN, half a hole": 533.79, "LAK, whole hole": 533.62}, {"member": "In:Ga:Zn = 1:1:2, cooled at 30 K/ps", "note": "Over 34 values, with a standard error of about 0.08. In 3, the form lies over another that a wider search found at its site. In 7, the form leaves a lasting rearrangement of the film.", "r²SCAN, whole hole": 533.48, "r²SCAN, half a hole": 533.63, "LAK, whole hole": 533.45}, {"member": "In:Ga:Zn = 2:1:2, cooled at 10 K/ps", "note": "Over 28 values, with a standard error of about 0.10. In 8, the form leaves a lasting rearrangement of the film. In 5, the form lies over another that a wider search found at its site. In 1, the form relaxes to another structure in HSE06.", "r²SCAN, whole hole": 533.42, "r²SCAN, half a hole": 533.53, "LAK, whole hole": 533.45}, {"member": "In:Ga:Zn = 3:1:2, cooled at 10 K/ps", "note": "Over 29 values, with a standard error of about 0.07. In 4, the form leaves a lasting rearrangement of the film. In 2, the form lies over another that a wider search found at its site. In 2, the form relaxes to another structure in HSE06.", "r²SCAN, whole hole": 533.44, "r²SCAN, half a hole": 533.5, "LAK, whole hole": 533.48}], "agreement": {"margin": 0.14, "all methods": {"on_each_member's_sign": {"agree": 5, "disagree": 0}, "on_each_pair's_order": {"agree": 5, "disagree": 0, "too_close_to_tell": 5}}, "r²SCAN, half a hole against r²SCAN, whole hole": {"on_each_member's_sign": {"agree": 5, "disagree": 0}, "on_each_pair's_order": {"agree": 6, "disagree": 0, "too_close_to_tell": 4}, "mean_difference": 0.132, "mean_absolute_difference_as_percent_of_the_mean_size": 0.0, "mean_absolute_difference_in_changes_between_members_as_percent_of_their_mean_size": 33.3}, "LAK, whole hole against r²SCAN, whole hole": {"on_each_member's_sign": {"agree": 5, "disagree": 0}, "on_each_pair's_order": {"agree": 5, "disagree": 0, "too_close_to_tell": 5}, "mean_difference": -0.004, "mean_absolute_difference_as_percent_of_the_mean_size": 0.0, "mean_absolute_difference_in_changes_between_members_as_percent_of_their_mean_size": 24.4}}}, {"quantity": "the mean over a film of the mean energy of a hydroxyl's O at charge +1, in eV", "methods_and_checks": ["Plane-wave PAW DFT in VASP 6.6.1, with the potentials In_d, Ga_d_GW, Zn, O and H, at 450 eV, in a periodic amorphous cell of about 72 metal atoms, made self-consistent at the one k-point (¼, ¼, ¼). Each run begins with a rough one in PBEsol, which in a charged cell gives a BRMIX warning, as it starts from neutral atoms. Every run is a single point at a structure that r²SCAN relaxed in our DFT code, in a cell that a learned potential had quenched. A defect's structure is a minimum from a search about one site. It needn't be the lowest there, nor its charge the stable one. The cell has one defect for about 100 O, and a uniform background cancels any charge. Its O are matched to the perfect film's by the least movement, which also names any vacant site, and a distance from the defect is from the nearest of that site and its H. The O K edge is the absorption of X-rays by one O's 1s electron, in the dipole approximation, as the mean of three polarisations. The cell is made self-consistent, without spin, with a whole 1s electron or half of one taken from that O and from the cell, in the meta-GGA r²SCAN or LAK. With that density held, the empty levels are found at four special k-points. A line's energy is its level, plus the cost in total energy of the whole hole in the same functional, plus one constant for each method, which puts crystalline ZnO's highest peak at 537.6 eV, the median of seven published spectra, which span 1.1 eV. Lines are Gaussians, 1 eV wide at half height, and there are no vibrations or excitations of a second electron. Everything is for 528 to 548 eV. The edge is where the cross-section first reaches 0.25 Mb, the mean energy is weighted by it, and a peak is a maximum that stands out by 3% of the highest. An initial-state shift is the depth of r²SCAN's 1s level with no hole, less the mean in the perfect cell. For that, the levels of the half of the atoms that lie furthest from the defect are aligned with the perfect cell's. The O is the hydroxyl's, or at a vacancy the one within 4 Å whose level the vacancy changes most, up or down. It's compared with the O at the same site of the perfect film. A film's spectrum would be the mean over all its O. The initial-state shifts aren't corrected for the charged defect's periodic images or background. In, Ga and Zn count as bonded to O within 2.65, 2.35 and 2.5 Å, and to H within 2.45, 2.2 and 2.25, and H to O within 1.3. At three sites in r²SCAN with a whole hole, a 3×3×3 mesh in place of the four k-points changed the cross-section by 1% on average, and moved the edge and peaks by at most 0.1 eV, though a faint peak can come or go. No larger cell was tried, and no second code has repeated a spectrum. Six measured peaks of crystalline β-Ga₂O₃, In₂O₃ and Mg(OH)₂ were compared with our nearest ones. On the scale that we had fixed beforehand, from the highest peaks of ZnO and MgO, r²SCAN's with a whole hole were 1.0 eV off on average, or 30% of the peaks' spacing, which misses our bar of 15%. That matched different peaks of MgO, so after seeing the spectra we set the scale here on ZnO alone. On it the miss is 0.5 eV (15%) with a whole hole in either functional, which is no fresh test. Half a hole does as well on the oxides, but gives no separate first peak in the hydroxide. The heights weren't checked, and we found no measured spectrum of a film like these or of a defect. Sites with no such form, which can be most of them, give no value. Two sites that lead to one form count once, and a quantity is over those that have it in all its methods. The methods share their atoms, so they can agree on a difference that is only the sample's scatter."], "members": [{"member": "In:Ga:Zn = 0:1:2, cooled at 30 K/ps", "note": "Over 27 values, with a standard error of about 0.06. In 14, the form leaves a lasting rearrangement of the film. In 1, the form lies over another that a wider search found at its site.", "r²SCAN, whole hole": 539.48, "r²SCAN, half a hole": 540.24, "LAK, whole hole": 539.45}, {"member": "In:Ga:Zn = 1:3:6, cooled at 10 K/ps", "note": "Over 31 values, with a standard error of about 0.05. In 9, the form leaves a lasting rearrangement of the film. In 1, the form relaxes to another structure in HSE06. In 1, the form lies over another that a wider search found at its site.", "r²SCAN, whole hole": 539.51, "r²SCAN, half a hole": 540.23, "LAK, whole hole": 539.49}, {"member": "In:Ga:Zn = 1:1:2, cooled at 30 K/ps", "note": "Over 34 values, with a standard error of about 0.04. In 3, the form lies over another that a wider search found at its site. In 7, the form leaves a lasting rearrangement of the film.", "r²SCAN, whole hole": 539.37, "r²SCAN, half a hole": 540.07, "LAK, whole hole": 539.34}, {"member": "In:Ga:Zn = 2:1:2, cooled at 10 K/ps", "note": "Over 28 values, with a standard error of about 0.06. In 8, the form leaves a lasting rearrangement of the film. In 5, the form lies over another that a wider search found at its site. In 1, the form relaxes to another structure in HSE06.", "r²SCAN, whole hole": 539.42, "r²SCAN, half a hole": 540.07, "LAK, whole hole": 539.41}, {"member": "In:Ga:Zn = 3:1:2, cooled at 10 K/ps", "note": "Over 29 values, with a standard error of about 0.06. In 4, the form leaves a lasting rearrangement of the film. In 2, the form lies over another that a wider search found at its site. In 2, the form relaxes to another structure in HSE06.", "r²SCAN, whole hole": 539.32, "r²SCAN, half a hole": 539.98, "LAK, whole hole": 539.31}], "agreement": {"margin": 0.08, "all methods": {"on_each_member's_sign": {"agree": 5, "disagree": 0}, "on_each_pair's_order": {"agree": 5, "disagree": 0, "too_close_to_tell": 5}}, "r²SCAN, half a hole against r²SCAN, whole hole": {"on_each_member's_sign": {"agree": 5, "disagree": 0}, "on_each_pair's_order": {"agree": 6, "disagree": 0, "too_close_to_tell": 4}, "mean_difference": 0.698, "mean_absolute_difference_as_percent_of_the_mean_size": 0.1, "mean_absolute_difference_in_changes_between_members_as_percent_of_their_mean_size": 57.1}, "LAK, whole hole against r²SCAN, whole hole": {"on_each_member's_sign": {"agree": 5, "disagree": 0}, "on_each_pair's_order": {"agree": 5, "disagree": 0, "too_close_to_tell": 5}, "mean_difference": -0.02, "mean_absolute_difference_as_percent_of_the_mean_size": 0.0, "mean_absolute_difference_in_changes_between_members_as_percent_of_their_mean_size": 12.2}}}]}